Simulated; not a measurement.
{"formula": "Ca2VIr3", "space_group": "P6_3/mmc", "property": "phonon-limited electrical resistivity", "method": {"name": "Harmonic phonons and their coupling to the electrons by linear response in r²SCAN, without spin–orbit coupling, and then the Boltzmann equation, whose result our own script scales to the converged plasma energy", "program": "dft", "known_error": "In our tests it gave 0.35 to 1.6 times the measured resistivities of 37 compounds, and typically 0.85 times."}, "notes": ["The mesh of phonons stands for a supercell 11 Å wide. The electrons' smearing of 0.4 eV, with which the phonons were calculated, can hide a weak charge-density wave. For the sums over the Fermi surface, the phonons and their coupling were interpolated onto a much denser mesh.", "The resistivity that is given without an axis is the inverse of the conductivity's mean over directions, the mean free path is a mean too, and the plasma energy a root mean square.", "Spin–orbit coupling is left out, which may matter with Ir.", "In our tests on 20 superconductors, λ in r²SCAN was typically 1.5 times the value inferred from experiment."], "caution": "Some of these results are doubtful; see the notes after them.", "values": {"resistivity_300K_microohm_cm": 36, "resistivity_by_axis_300K_microohm_cm": {"a": 41, "c": 28}, "resistivity_rise_300K_percent_per_K": 0.36, "resistivity_77K_microohm_cm": 5.8, "resistivity_of_8nm_wire_along_best_of_three_axes_300K_microohm_cm": 34, "current_weighted_mean_free_path_300K_nm": 5.9, "drude_lifetime_300K_fs": 9.7, "electronic_thermal_conductivity_by_wiedemann_franz_300K_W_per_m_K": 21, "plasma_energy_eV": 3.8, "plasma_energy_by_axis_eV": {"a": 3.4, "c": 4.5}, "root_mean_square_fermi_speed_1e6_m_per_s": 0.39, "states_of_both_spins_at_fermi_level_per_eV_per_atom": 0.61, "electron_phonon_coupling_lambda": 0.46, "transport_electron_phonon_coupling": 0.5, "phonon_energy_below_which_half_of_the_transport_coupling_lies_meV": 15, "phonon_energy_below_which_half_of_the_resistivity_at_77K_lies_meV": 13}, "structure": {"cell": {"a": 5.537, "c": 7.915}, "sites": [["Ca", "4f", "1/3", "2/3", 0.0687], ["V", "2a", 0, 0, 0], ["Ir", "6h", 0.8303, 0.6606, 0.25]], "relaxed_in": "r²SCAN", "starting_structure": "a guess, made by putting other elements into another crystal's structure, and relaxing or resizing it with learned potentials"}, "ground_state": {"method": "r²SCAN", "program": "dft", "energy_above_hull_meV_per_atom": 0, "magnetic_order": "none"}, "notes_on_the_results": {"notes": ["In μΩ cm, the resistivity is 1207 times the transport coupling, λ_tr, over the square of the plasma energy in eV, times 0.96 for how fully 300 K excites the phonons, and times 0.87 for the rest: the current favours the states that scatter least, and the bands change within kT of the Fermi level. The rise with temperature and the value at 77 K are by Ziman's formula, which at 77 K lay 10 to 80% above the full Boltzmann equation in our tests.", "The wire is a square one along c, the best of three directions at right angles, whose walls scatter every electron diffusely. Wires in other directions may differ: in our two tests on cubic metals, they gave up to 7% more in NiAl, and about twice as much in ReO₃.", "The mean free path isn't scaled to the converged plasma energy, and its convergence with the mesh for the Fermi surface wasn't checked. With an eighth of the points on the mesh for the Fermi surface, the resistivity comes out within 1%, and the wire's differs by 1%. The full mesh's density of states is within 3% of the converged one. The phonons' own mesh wasn't refined."]}, "run_times": {"this_property": ["r²SCAN single point, 2 runs (12 atoms): 6 s (48 k-points) and 16 s (567 k-points) on 4 vCPUs (Intel Xeon).", "r²SCAN relaxation (12 atoms, 245 k-points, 3 steps): 11 s on 16 vCPUs (Intel Xeon).", "r²SCAN DFPT electron–phonon coupling with its ground state, Boltzmann resistivity and Eliashberg equations (12 atoms, 6×6×6 k-mesh, 2×2×2 q-mesh, 16×16×16 fine k- and q-mesh): 13 min on 60 vCPUs (Intel Xeon).", "Together these used 13 vCPU-hours."]}}